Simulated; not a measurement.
{"formula": "Ca2TeO5", "space_group": "C2/c", "property": "large polarons", "method": {"name": "r²SCAN, by Fröhlich's model and Feynman's solution of it, from the band masses, the Born charges and the vibrations at Γ", "program": "dft", "known_error": "In our tests on six simple semiconductors and halides, the electrons' coupling lay within 20% of the value that follows from measurements in five (listed by Devreese, arXiv:cond-mat/0004497) and was half of it in CuCl (whose measured phonon we took from memory), and holes, edges of d or f bands and compounds of Pb, Bi or Po weren't tested."}, "notes": ["Spin–orbit coupling is left out. Where an edge is made of the levels of Te, other than s levels, it can change that carrier's mass severalfold, and the other values change with the mass.", "Masses are in electron masses, at the polar phonons' energy from each band edge, and α is the Fröhlich coupling. The model leaves out short-range forces, which can trap a carrier whatever its α.", "Here k is in the reciprocal vectors of the cell that is given.", "The remaining notes are on the crystal's structure and ground state.", "The gap in r²SCAN is typically 20 to 30% too narrow, by our tests."], "structure": {"cell": {"a": 11.067, "b": 5.427, "c": 7.504, "beta": 109.69}, "sites": [["Ca", "8f", 0.173, 0.4729, 0.3352], ["Te", "4a", 0, 0, 0], ["O", "4e", 0, 0.1249, 0.25], ["O", "8f", 0.1311, 0.2331, 0.0279], ["O", "8f", 0.1338, 0.2392, 0.6007]], "relaxed_in": "r²SCAN", "starting_structure": "a calculated one from the Alexandria database"}, "values": {"electron_frohlich_coupling": 2.17, "electron_polaron_binding_meV": 149, "electron_polaron_mass_m_e": 0.89, "hole_frohlich_coupling": 4.13, "hole_polaron_binding_meV": 295, "hole_polaron_mass_m_e": 6.2, "mean_longitudinal_polar_phonon_meV": 67}, "ground_state": {"method": "r²SCAN", "program": "dft", "energy_above_hull_meV_per_atom": 8, "magnetic_order": "none"}, "notes_on_the_results": {"notes": ["ε∞ is 3.45 and ε₀ is 11.0, and 1/ε∞ − 1/ε₀, as a mean over directions, is 0.199. The longitudinal polar modes that screen most lie between 38 and 96 meV.", "Electrons, at Γ: the conductivity mass is 0.58, and α uses ⟨√m⟩² = 0.56. Summed over the polar modes, α is 2.17, and with a mean phonon of 66 meV the length √(ħ/2mω) is 10.1 Å. The polaron is bound by 149 meV, and its mass is 0.89.", "Holes, at the zone-boundary point k = (1, 0, 0): the conductivity mass is 1.8, and α uses ⟨√m⟩² = 2.0. Summed over the polar modes, α is 4.13, and with a mean phonon of 67 meV the length √(ħ/2mω) is 5.3 Å. The polaron is bound by 295 meV, and its mass is 6.2. With the band's anisotropy, the coupling adds to the polaron's mass, to first order, as α = 5.01 would in a round band. By direction and band, the masses run from about 1.0 to 8.0 or more, so one mass stands for them only roughly. So heavy a carrier, with so short a length, may really be a small polaron, which this model doesn't describe.", "Each band within 0.12 eV of an edge is calculated out to 0.4 Å⁻¹ from it, and interpolated smoothly between the calculated directions. The conductivity mass is from the carriers' mean squared speed in those bands, by Boltzmann's weights. Their kT is set to two fifths of the phonons' energy, so that a parabolic band's current would be carried at that energy.", "For the coupling and the range of masses, a band is taken as a parabola in each direction, which understates α and the polaron's mass where it flattens further out. Where it doesn't reach the phonons' energy, the parabola is fitted where it comes nearest to that, and is rough. In the coupling, a split-off band counts by its Boltzmann factor at 300 K, or is left out if it's over 0.04 eV away and flat in some direction. A polaron's mass is the conductivity mass times the factor that Feynman's whole solution gives for the ellipsoid that best fits its band.", "The remaining notes are on the crystal's structure and ground state.", "Another structure of this formula, one built by analogy with a form of Ca₂UO₅, in space group P2_1/c, lies 6 meV per atom below the crystal."]}, "run_times": {"this_property": ["r²SCAN DFPT Γ-point phonons, permittivity and Born charges with their ground state (16 atoms, 50 k-points, further k-points of its own for the field's response): 36 s on 16 vCPUs (AMD EPYC).", "r²SCAN single point with band energies, 2 runs (16 atoms, 50 k-points, bands at 105 k-points): 13 s each on 16 vCPUs.", "Together these used 17 vCPU-minutes."]}}